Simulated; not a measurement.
{"formula": "Sc2NiZnC", "space_group": "P4/mmm", "property": "plasma frequency and Fermi velocity", "method": {"name": "r²SCAN", "program": "The DFT code and BoltzTraP2 26.3.1", "known_error": "In our tests on 28 metals, its plasma frequencies missed the measured ones by 13% in the median and were mostly too high, most of all in the magnets Fe and FeSn, at 1.7 and 2.6 times the measured."}, "notes": ["BoltzTraP2 interpolated the bands from 2178 irreducible k-points. The sums over the Fermi surface are at 300 K, without spin–orbit coupling. The plasma frequency is Drude's, unscreened. All electrons are taken to have one mean free path λ, which isn't calculated. Correlations that make electrons heavier are left out.", "These are the figures of the magnetic order that is given, and can change much with that order."], "caution": "The crystal's structure or ground state is in some doubt; see the notes after the results.", "values": {"plasma_frequency_eV": 3.65, "rms_fermi_velocity_1e5_m_per_s": 3.72, "resistivity_times_mean_free_path_1e-16_ohm_m2": 14.6, "lowest_plasma_frequency_eV": 3.42, "highest_plasma_frequency_eV": 4.07, "resistivity_times_mean_free_path_along_best_axis_1e-16_ohm_m2": 11.5, "resistivity_times_mean_free_path_along_worst_axis_1e-16_ohm_m2": 17.0}, "structure": {"cell": {"a": 4.523, "c": 3.688}, "sites": [["Sc", "2e", 0, 0.5, 0.5], ["Ni", "1a", 0, 0, 0], ["Zn", "1c", 0.5, 0.5, 0], ["C", "1b", 0, 0, 0.5]], "relaxed_in": "r²SCAN", "starting_structure": "a calculated one from the Alexandria database"}, "ground_state": {"method": "r²SCAN", "program": "dft", "energy_above_hull_meV_per_atom": 110, "magnetic_order": "antiferromagnetic"}, "notes_on_the_results": {"notes": ["The plasma frequency is 3.42 eV in the ab plane and 4.07 along c, with a root mean square of 3.65. On their own k-mesh, these sums have 0.55 states per eV and atom at the Fermi level.", "The resistivity times λ is 17.0 × 10⁻¹⁶ Ω m² in the ab plane and 11.5 along c, with a harmonic mean of 14.6.", "The remaining notes are on the crystal's structure and ground state.", "Only some starts reach its moments, and DFT often gives such a metal moments that the real one lacks, so this one's may not be real."]}, "run_times": {"this_property": ["r²SCAN single point with band energies, 12 runs (10 atoms, 576 k-points, spin-polarised): from 16 s (bands at 432 k-points) to 40 s (bands at 60 k-points) on 16 vCPUs, summing to 5.3 min.", "BoltzTraP2, band interpolation and Boltzmann transport, 5 runs (10 atoms, 14 bands): from 5 s (60 irreducible k-points) to 36 s (2,178 irreducible k-points) on 4 vCPUs (AMD EPYC), summing to 65 s.", "Together these used 90 vCPU-minutes."]}}